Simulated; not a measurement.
{"formula": "K2Pb(SeO4)2", "space_group": "R-3m", "property": "spin–orbit splittings at the band edges", "method": {"name": "r²SCAN with spin–orbit coupling", "program": "dft", "known_error": "In our tests on 11 semiconductors with no atom heavier than tellurium, r²SCAN's split-off energies were typically 5% under the measured ones (in Carrier and Wei, arXiv:cond-mat/0403409), while its gaps are usually too narrow, and its spin splittings have had only one test against measurement (Sakano et al., arXiv:1205.3005)."}, "notes": ["The bands, and so the gap, were made self-consistent with spin–orbit coupling, with no atom moved.", "The crystal has an inversion, which with time reversal keeps every level twofold, so no band's spins are split.", "Coordinates of k are in the reciprocal axes of the conventional cell.", "The remaining notes are on the crystal's structure and ground state.", "The gap in r²SCAN is typically 20 to 30% too narrow, by our tests.", "With spin–orbit coupling a gap in r²SCAN is usually too narrow, so it needn't be nearer the real one than the gap without."], "values": {"r²SCAN_gap_without_the_coupling_eV": 4.32, "r²SCAN_gap_with_the_coupling_eV": 3.97, "valence_top_at": "near k = (0.25, 0.38, 1)", "conduction_bottom_at": "zone-boundary point k = (0, 0, 1.5)", "valence_spin_splitting_meV": 0, "valence_spin_splitting_coefficient_α_eV_Å": 0, "conduction_spin_splitting_meV": 0, "conduction_spin_splitting_coefficient_α_eV_Å": 0}, "structure": {"cell": {"a": 5.699, "c": 21.149}, "sites": [["K", "6c", 0, 0, 0.1996], ["Pb", "3a", 0, 0, 0], ["Se", "6c", 0, 0, 0.4012], ["O", "6c", 0, 0, 0.3238], ["O", "18h", 0.1578, 0.8422, 0.5726]], "relaxed_in": "r²SCAN", "starting_structure": "a calculated one, made by putting other elements into a structure from the Materials Project or the Crystallography Open Database and relaxing it with the learned potential PET-OMat"}, "ground_state": {"method": "r²SCAN", "program": "dft", "energy_above_hull_meV_per_atom": 0, "magnetic_order": "none"}, "notes_on_the_results": {"notes": ["Without the coupling, neither edge is a threefold level that lies clear of the other bands, so no split-off energy is given."]}, "run_times": {"this_property": ["r²SCAN+SOC single point with band energies (13 atoms, 4×4×4 k-mesh, with a search for the band edges over many further k-points): 8 s on 16 vCPUs (AMD EPYC)."]}}